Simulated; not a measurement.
{"formula": "C14H8N6S2", "space_group": "P-1", "property": "Bader charges", "method": {"name": "r²SCAN+rVV10, with Bader's analysis of the density", "program": "our DFT code", "known_error": "In our tests on over 100 crystals, our DFT code's and VASP's mean charges of an element differed by 0.01 e in the median, and by about 0.3 e at most, in perchlorates, where our DFT code's match a calculation with all the electrons."}, "notes": ["Sites are numbered by element in the order of the structure's list, and are given only where an element's atoms differ by 0.05 e or more.", "A Bader charge is not an oxidation state: in a salt it's usually smaller, and in an alloy it also counts how the atoms share the space.", "Our own script averages the atoms' charges, and gives any maximum of the density on a bond between two like atoms of a non-metal or metalloid to those atoms.", "The remaining notes are on the crystal's structure and ground state.", "In a crystal of molecules, the gap in r²SCAN+rVV10 was typically 35 to 45% narrower than by G₀W₀ in our tests."], "structure": {"cell": {"a": 6.123, "b": 8.943, "c": 12.015, "alpha": 84.79, "beta": 85.03, "gamma": 78.49}, "sites": [["C", "2i", 0.0375, 0.1473, 0.3817], ["C", "2i", 0.1427, 0.0245, 0.7001], ["C", "2i", 0.1491, 0.8793, 0.6658], ["C", "2i", 0.2099, 0.8866, 0.3573], ["C", "2i", 0.2197, 0.0288, 0.3943], ["C", "2i", 0.2642, 0.1545, 0.9553], ["C", "2i", 0.2685, 0.1198, 0.0701], ["C", "2i", 0.3017, 0.5774, 0.2324], ["C", "2i", 0.3033, 0.6229, 0.1153], ["C", "2i", 0.3953, 0.7559, 0.3723], ["C", "2i", 0.4262, 0.1707, 0.1259], ["C", "2i", 0.4289, 0.7467, 0.9343], ["C", "2i", 0.4386, 0.6181, 0.3155], ["C", "2i", 0.4478, 0.7161, 0.0498], ["H", "2i", 0.0405, 0.2595, 0.4082], ["H", "2i", 0.142, 0.1181, 0.9088], ["H", "2i", 0.1511, 0.0558, 0.1147], ["H", "2i", 0.2952, 0.7891, 0.6745], ["H", "2i", 0.285, 0.0515, 0.7367], ["H", "2i", 0.3048, 0.7038, 0.894], ["H", "2i", 0.3658, 0.0453, 0.4328], ["H", "2i", 0.4324, 0.1478, 0.2158], ["N", "2i", 0.0325, 0.8607, 0.3094], ["N", "2i", 0.1544, 0.4896, 0.2662], ["N", "2i", 0.1537, 0.5682, 0.0648], ["N", "2i", 0.3811, 0.4801, 0.6534], ["N", "2i", 0.4022, 0.2341, 0.8955], ["N", "2i", 0.4534, 0.2429, 0.5548], ["S", "2i", 0.0236, 0.4702, 0.1581], ["S", "2i", 0.2736, 0.4016, 0.5599]], "relaxed_in": "r²SCAN+rVV10", "starting_structure": "a measured one from the Crystallography Open Database"}, "values": {"mean_charges_e": {"C": 0.32, "H": 0.07, "N": -1.32, "S": 1.43}, "charges_of_unlike_sites_e": {"C1": -0.03, "C2": 0.55, "C3": -0.04, "C4": 0.58, "C5": -0.03, "C6": 0.57, "C7": -0.03, "C8": 0.62, "C9": 0.57, "C10": 0.57, "C11": -0.03, "C12": -0.03, "C13": 0.63, "C14": 0.59, "N1": -1.28, "N2": -1.34, "N3": -1.35, "N4": -1.33, "N5": -1.28, "N6": -1.35}, "mean_basin_volumes_Å3": {"C": 9.5, "H": 6.5, "N": 15.8, "S": 19.9}}, "ground_state": {"method": "r²SCAN+rVV10", "program": "our DFT code", "energy_above_hull_meV_per_atom": 266, "magnetic_order": "none"}, "notes_on_the_results": {"notes": ["The remaining notes are on the crystal's structure and ground state.", "Its volume ends 6% smaller than in the measured structure from which it began. The calculation leaves out thermal and zero-point expansion."]}, "run_times": {"this_property": ["Our DFT code, r²SCAN+rVV10 single point with Bader charges (60 atoms, 72 k-points): 38 s on 16 vCPUs (AMD EPYC)."]}}